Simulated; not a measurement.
{"formula": "Ti6C2O", "space_group": "P4_2/mnm", "property": "dilute substitutional solute", "of": {"solute": "Al"}, "method": {"name": "r²SCAN supercell, relaxed in a fixed cell and corrected for its strain", "program": "dft", "known_error": "In pure non-magnetic metals, plain r²SCAN missed 22 measured heats of solution by 0.13 eV on average and up to 0.5, 32 changes of volume by 0.6 Å³ and up to 3.8, with transition metals' the worst, and 18 bindings with a vacancy by 0.07 eV and up to 0.2, and all three heats at saturation were 0.3 to 0.7 eV too high; no compound was checked."}, "notes": ["One atom of Al took the place of one of Ti or C or O in a supercell of 72 atoms that repeats every 10.0 Å, and the atoms were relaxed in the fixed cell. Each of four unlike sites was calculated.", "An element's sites are numbered in the order in which the structure lists them."], "values": {"replaces": "Ti", "site": ["Ti", "8j", 0.296, 0.296, 0.3355], "heat_of_solution_from_its_element_eV": 1.41, "chemical_potential_of_the_replaced_atom_for_that_heat_from_its_element_eV": -0.11, "heat_of_solution_at_saturation_eV": 2.35, "change_of_volume_Å3_per_solute_atom": -1.1}, "structure": {"cell": {"a": 4.987, "c": 9.24}, "sites": [["Ti", "4f", 0.2987, 0.2987, 0], ["Ti", "8j", 0.296, 0.296, 0.3355], ["C", "4e", 0, 0, 0.3311], ["O", "2a", 0, 0, 0]], "relaxed_in": "r²SCAN", "starting_structure": "a calculated one from the Open Quantum Materials Database"}, "ground_state": {"method": "r²SCAN", "program": "dft", "energy_above_hull_meV_per_atom": 4, "magnetic_order": "none"}, "notes_on_the_results": {"notes": ["Its heat of solution on Ti2 is 1.41 eV, counted from fcc Al (space group Fm-3m). That is for the growth of the host that favours the solute most, with a chemical potential, counted from the element at 0 K, of −0.11 eV for Ti, in equilibrium with solid Ti₃C₂ from Alexandria, solid Ti₃O from our own calculations and solid Ti₆C₃O₂ from Alexandria. The heat would be 1.53 eV on Ti1, 3.08 eV on C and 3.67 eV on O, in the growth that favours each. So those differences needn't be site preferences. The Al prefers the site of Ti2 to that of C by 1.80 eV where the host is grown poorest in Ti, and the site of Ti2 to that of C by 1.58 eV where it is poorest in C or O. At saturation the heat on Ti2 is 2.35 eV, with chemical potentials, counted from the elements at 0 K, of −0.94 eV for Al and −0.11 eV for Ti, in equilibrium with solid Ti₃C₂ from Alexandria, solid Ti₃O from our own calculations, solid Ti₆C₃O₂ from Alexandria and solid Ti₆Al₂CO from our own calculations. That heat depends on how stable solid Ti₃C₂, solid Ti₃O, solid Ti₆C₃O₂ and solid Ti₆Al₂CO really are, for which only a predicted structure was used. The higher the heat at saturation, the less dissolves.", "With the Al on Ti2, relaxing moves the nearest atoms: 2 C by 0.04 Å inwards on average; 1 O by 0.06 Å outwards. The Al ends 0.10 Å off the site, and as nearest neighbours has 2 C at 2.01 to 2.04 Å and 1 O at 2.26 Å. By the cell's stress and the host's bulk modulus, each atom of Al would shrink the crystal by 1.1 Å³, or 9% of a mean atom's volume. This state has no moments, and no run started with one on the solute.", "On Ti1 the Al would change the volume by −0.7 Å³, and has 2 C at 2.08 Å and 1 O at 2.26 Å. On C it would change the volume by +17.6 Å³, and has 6 Ti at 2.34 to 2.38 Å. On O it would change the volume by +21.3 Å³, and has 6 Ti at 2.33 to 2.37 Å.", "No site between the atoms was calculated. Each cell was relaxed again after the Al had been pushed 0.3 Å off its place, so that no symmetry could hold it. That gained no more than 0.02 eV. A lower form may still have been missed. Zero-point motion and the entropy of vibrations are left out."]}, "run_times": {"this_property": ["Choice of a supercell: 2 s on 16 vCPUs (AMD EPYC).", "r²SCAN single point (18 atoms, 576 k-points): 24 s on 4 vCPUs (AMD EPYC 9R45).", "r²SCAN single point, 10 runs: from 18 s (18 atoms, 576 k-points) to 4.6 min (72 atoms, 144 k-points) on 16 vCPUs (Intel Xeon), summing to 21 min.", "r²SCAN relaxation in a fixed cell, 12 runs (72 atoms, 16 k-points): from 29 s (4 steps) to 2.8 min (6 steps) on 16 vCPUs, summing to 16 min.", "Together these used 10 vCPU-hours.", "Its runs, timed or not, include those on the perfect crystal, but not any shared ones behind its elements' energies and its competing phases."]}}